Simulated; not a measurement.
{"what": "the Si 2p and O 1s XPS lines at a defect", "defect": "a vacancy of O", "place": "3.9 Å into the amorphous SiO₂ from interface 1, 4H-SiC(11-20) under SiO₂", "stack": "SiO₂ on 4H-SiC(11-20)", "series": ["XPS lines: the O vacancy in a stack of SiO₂ on 4H-SiC(11-20), by its depth at interface 1, 4H-SiC(11-20) under SiO₂"], "model": "The clean cell has 247 atoms and is 10.7 × 10.1 Å in the plane. It repeats 15 Å of 4H-SiC and 11 Å of amorphous SiO₂, with no vacuum. In the plane the 4H-SiC has r²SCAN's lattice constant (a = 3.078 Å). The film is one small, fully bonded network of about 2.2 g/cm³, which stands in for the glass. Interface 1 has seven Si–O, four C–Si and three C–O bonds to the film. Interface 2 has seven Si–O, five C–Si and two C–O bonds to the film. The cell is one of 48 networks that were annealed by switching bonds under a model of springs, with four H atoms on chosen sorts of site. The learned potential PET-MAD relaxed the lowest, and r²SCAN chose among eight for a low energy, a clean gap, a small field in the channel and a usual density. The cell was aged until 47 anneals and pushes with PET-MAD proposed nothing that r²SCAN put 0.01 eV lower. r²SCAN then relaxed its atoms and its period. A real interface has many local structures, and this is only one.", "method": "XPS binding energies by ΔSCF in VASP 6.6.1, with plane waves to 420 eV and PAW potentials, in the screened hybrid HSE06, the meta-GGA r²SCAN and the GGA PBEsol, each self-consistent. A binding energy is the total energy with one core electron taken from one atom, less the ground state's, with the atoms held. The valence electrons relax about the hole. The hole is spherical and has no spin, and the other core electrons are frozen, so there are no multiplets, spin–orbit splittings, satellites or widths. The structures were relaxed beforehand in our DFT code's HSE06. The runs have the one k-point (¼, ¼, ¼). The electron leaves the cell, and the hole's periodic images are removed by this study's own solution of Komsa and Pasquarello's model, with the layers' calculated optical permittivities. That leaves a lone hole at its nearest interface, with the thick layer on each side going on for ever, and with any layer of under 8.5 Å between them as it is. No layer has free carriers. The defect has the lowest form that a search found near its site, from starts that were built by rule or proposed by learned potentials. It's named as it was built, and its bonds show what it became. Only a few of the added and near atoms have a hole. Most near ones were picked for a bond to an added atom or for the largest change of their potential in our DFT code, so they aren't typical. Each charge has the spin that a search for lower electronic states found in our DFT code, and keeps it with the hole. Of the charges that stayed at the defect, those given are up to three that HSE06 has lowest as the Fermi level crosses the gap of 4H-SiC, with the one at its top, and the neutral one of a bare O vacancy. None under −4 was tried, and those over +4 only for some impurities and added protons. The defect's own images are removed by that model too, with static permittivities, and its cell is lined up with the clean stack at the far atoms. The PAW files are C, H, O and Si_GW. VASP's warning from BRMIX comes once, as a charged cell's run starts from neutral atoms' densities, and is harmless there. Where mixing didn't settle, a run went on by direct minimisation, and any error from FEXCP is that first try's.", "known_errors": "Against measurements, this study's HSE06 values (r²SCAN's at metals) were off on average by 0.32 eV (28.4%) in 55 shifts of atoms at interfaces or defects (with the right sign in 50 of the 51 of 0.3 eV or more), 0.33 eV (12.1%) in 16 shifts between layers (with the right sign in 16 of the 16 of 0.3 eV or more) and 0.42 eV (42% of a typical shift of 1 eV) in 38 lines counted from another element's or from a metal's Fermi level. Our marks are 25% with nine right signs in ten for each of the first two groups, and 0.5 eV for the third. By those, the first misses. Without GeO₂'s values, whose miss led us to change Ge's PAW file, the first group was 0.29 eV (26.6%) off, and the first misses. 49 more measured values have no calculated one. A measured peak's assignment to a bonding is itself often inferred, and some were measured on another shell, as Ga's and Ge's 3d. Of the shifts in the first two groups, Si's 36 were 0.20 eV (10.8%) off; O's 12 were 0.50 eV (32.1%) off. As a test of the frozen core, HSE06's shifts between gas molecules were set against all-electron ΔSCF in PySCF: Si 2p was, on average over 5 shifts, 0.26 eV (12%) too large; O 1s was, on average over 15 shifts, 0.02 eV (1%) off. In r²SCAN, a cell of twice the area moved six shifts in three clean stacks by up to 0.04 eV (4% of a shift of 1 eV), and a 4 × 4 mesh of k-points by up to 0.01. A shift between two layers includes this model's interface dipole. Its error can only be judged from the band offsets, which have the functional's own error too. Over this study's defects the size checks average 0.02, 0.03 and 0.07 eV at charges 0, ±1 and ±2 (about 9, 3 and 6% of the initial-state changes), though far-reaching forms have none. At ±3 and ±4, where few have one, the correction for the defect's images averages 0.4 eV (25%). No higher charge has one, so those are the least sure. ", "conventions": "A shift is positive where the binding energy is higher, and counts from a layer's mean line in the clean stack: Si 2p from that of the 4H-SiC and O 1s from that of the amorphous SiO₂. A mean line is that of the layer's regular inner atoms, with their mean initial state and the mean screening of up to three of them. A shift's initial-state part is that of the core's Kohn–Sham level in the ground state, and its final-state part is the rest, which comes from how the hole is screened. Each binding energy is calculated as a difference from the same line in a gas, and put on an absolute scale by the measured Si 2p at 107.3 eV in SiH₄ (as given in Ozaki, arXiv:1607.05544, 2016) and O 1s at 539.9 eV in H₂O (as given in Huang, J. Chem. Theory Comput., 20, 7990, 2024). A shift uses no measured value. The valence edge of 4H-SiC is its bulk's, at the layer's middle in the clean stack, in each functional's own bands, and a crystal's includes spin–orbit coupling. Its distance from this cell's last filled level is our DFT code's, with r²SCAN's for PBEsol. A measurement from the Fermi level is higher by that level's height over the edge. An IAO charge is an atom's charge in our DFT code's intrinsic atomic orbitals, in HSE06, without the hole. Atoms keep their numbers in the clean stack. A depth counts from the plane that divides two layers, which an interface's own atoms can lie on either side of. Both interfaces are 4H-SiC(11-20) under SiO₂. Added atoms follow the last. A change is an atom's binding energy with the defect, less its own in the clean stack. Places in Å count from the defect's centre, with z across the layers. A size check is what a cell of twice the area, relaxed again, would add to a line's initial-state part, going by the potential at that atom in our DFT code's HSE06. The values don't include it.", "mean_lines_of_the_clean_stack": [{"line": "Si 2p", "layer": "4H-SiC", "inner_atoms": 48, "of_which_a_hole_counts_in_the_mean": 1, "shift_eV": "the zero", "Si 2p binding energy from the valence edge of 4H-SiC, eV": {"HSE06": 99.23, "r²SCAN": 99.61, "PBEsol": 99.81}, "standard_deviation_of_their_initial_state_shifts_in_PBEsol_eV": 0.04, "slope_of_the_layer's_initial_state_shifts_along_z_in_PBEsol_eV_per_nm": -0.04, "part of the line that is screening by the other layers, in the continuum model, eV": 0.04}, {"line": "Si 2p", "layer": "amorphous SiO₂", "inner_atoms": 14, "of_which_a_hole_counts_in_the_mean": 3, "shift_eV": {"HSE06": 2.46, "r²SCAN": 2.53, "PBEsol": 2.36}, "Si 2p binding energy from the valence edge of 4H-SiC, eV": {"HSE06": 101.69, "r²SCAN": 102.14, "PBEsol": 102.17}, "standard_deviation_of_their_initial_state_shifts_in_PBEsol_eV": 0.17, "slope_of_the_layer's_initial_state_shifts_along_z_in_PBEsol_eV_per_nm": -0.17, "part of the line that is screening by the other layers, in the continuum model, eV": -0.17}, {"line": "O 1s", "layer": "amorphous SiO₂", "inner_atoms": 26, "of_which_a_hole_counts_in_the_mean": 3, "shift_eV": "the zero", "O 1s binding energy from the valence edge of 4H-SiC, eV": {"HSE06": 530.8, "r²SCAN": 531.32, "PBEsol": 531.57}, "standard_deviation_of_their_initial_state_shifts_in_PBEsol_eV": 0.13, "slope_of_the_layer's_initial_state_shifts_along_z_in_PBEsol_eV_per_nm": -0.17, "part of the line that is screening by the other layers, in the continuum model, eV": -0.19}], "the_same_atoms_in_the_clean_stack": [{"atom": "Si187", "place": "3.7 Å into the amorphous SiO₂ from interface 1", "bonds_angstrom": {"O245": 1.609, "O219": 1.62, "O238": 1.625, "O236": 1.632}, "iao_charge": 1.85, "Si 2p shift, eV": {"HSE06": 2.7, "r²SCAN": 2.77, "PBEsol": 2.58}, "parts_of_PBEsol's_shift_eV": {"initial_state": 1.08, "final_state": 1.5}}, {"atom": "Si176", "place": "4.6 Å into the amorphous SiO₂ from interface 1", "bonds_angstrom": {"O204": 1.586, "O240": 1.607, "O219": 1.612, "O217": 1.613}, "iao_charge": 1.85, "Si 2p shift, eV": {"HSE06": 2.39, "r²SCAN": 2.47, "PBEsol": 2.29}, "parts_of_PBEsol's_shift_eV": {"initial_state": 0.66, "final_state": 1.63}}, {"atom": "O238", "place": "3.8 Å into the amorphous SiO₂ from interface 1", "bonds_angstrom": {"Si187": 1.625, "Si172": 1.633}, "bond_angles_degrees": [142], "iao_charge": -0.92, "O 1s shift, eV": {"HSE06": 0.08, "r²SCAN": 0.09, "PBEsol": 0.08}, "parts_of_PBEsol's_shift_eV": {"initial_state": 0.2, "final_state": -0.12}}], "with_the_defect": [{"charge": "0", "net_spin_moment_mu_B": 0, "Fermi levels at which our DFT code's HSE06 has it lowest of the charges that stayed at the defect, in eV over the valence edge of 4H-SiC where that layer comes nearest, in a gap of 3.13 eV": [0.0, 3.13], "place": "3.9 Å into the amorphous SiO₂ from interface 1", "new_bonds_angstrom": {"Si176–Si187": 2.49}, "atoms_with_a_hole": [{"atom": "Si187", "which": "1.3 Å from the defect's centre", "place": "3.8 Å into the amorphous SiO₂ from interface 1", "bonds_angstrom": {"O245": 1.621, "O236": 1.645, "O238": 1.654, "Si176": 2.488}, "iao_charge": 1.42, "Si 2p shift, eV": {"HSE06": 2.13, "r²SCAN": 2.15, "PBEsol": 2.04}, "parts_of_PBEsol's_shift_eV": {"initial_state": 1.01, "final_state": 1.03}, "change_eV": {"HSE06": -0.57, "r²SCAN": -0.63, "PBEsol": -0.53}, "parts_of_PBEsol's_change_eV": {"initial_state": -0.06, "final_state": -0.47}, "size_check_eV": -0.05}, {"atom": "Si176", "which": "1.4 Å from the defect's centre", "place": "4.6 Å into the amorphous SiO₂ from interface 1", "bonds_angstrom": {"O204": 1.614, "O217": 1.628, "O240": 1.632, "Si187": 2.488}, "iao_charge": 1.39, "Si 2p shift, eV": {"HSE06": 1.86, "r²SCAN": 1.89, "PBEsol": 1.8}, "parts_of_PBEsol's_shift_eV": {"initial_state": 0.7, "final_state": 1.1}, "change_eV": {"HSE06": -0.53, "r²SCAN": -0.58, "PBEsol": -0.5}, "parts_of_PBEsol's_change_eV": {"initial_state": 0.04, "final_state": -0.54}, "size_check_eV": -0.05}, {"atom": "O238", "which": "2.4 Å from the defect's centre", "place": "3.9 Å into the amorphous SiO₂ from interface 1", "bonds_angstrom": {"Si172": 1.641, "Si187": 1.654}, "bond_angles_degrees": [144], "iao_charge": -0.91, "O 1s shift, eV": {"HSE06": -0.2, "r²SCAN": -0.2, "PBEsol": -0.2}, "parts_of_PBEsol's_shift_eV": {"initial_state": 0.16, "final_state": -0.36}, "change_eV": {"HSE06": -0.28, "r²SCAN": -0.29, "PBEsol": -0.28}, "parts_of_PBEsol's_change_eV": {"initial_state": -0.04, "final_state": -0.24}, "size_check_eV": 0.04}], "near_atoms_angstrom": {"Si187": [0.96, -0.87, -0.1], "Si176": [-1.27, -0.09, 0.68], "O204": [-1.52, 1.5, 0.52], "O236": [0.85, -1.46, -1.63], "O238": [2.41, -0.06, -0.03], "O245": [1.18, -1.97, 1.07], "O217": [-1.18, -0.5, 2.25], "O240": [-2.7, -0.67, 0.16], "O243": [0.32, 0.45, -3.33], "Si168": [0.39, -1.19, -3.16], "Si177": [-2.36, 2.72, 1.11], "Si172": [3.79, 0.13, 0.84], "Si190": [1.29, -2.72, 2.5], "Si174": [-1.44, -1.74, 3.26], "O213": [-1.13, -1.76, -3.44], "O194": [-1.98, -3.58, 0.68], "O203": [2.03, 3.53, 0.99]}, "PBEsol's initial-state changes of the near atoms' lines, with no hole, eV": {"Si187 2p": -0.06, "Si176 2p": 0.04, "O204 1s": 0.21, "O236 1s": 0.06, "O238 1s": -0.04, "O245 1s": -0.02, "O217 1s": -0.01, "O240 1s": 0.05, "O243 1s": 0.03, "Si168 2p": 0.05, "Si177 2p": 0.18, "Si172 2p": -0.01, "Si190 2p": -0.04, "Si174 2p": -0.05, "O213 1s": -0.02, "O194 1s": 0.06, "O203 1s": -0.03}}], "agreement_of_the_functionals_on_the_changes": {"margin": 0.1, "all methods": {"on_each_atom's_sign": {"agree": 3, "disagree": 0}, "on_each_pair's_order": {"agree": 2, "disagree": 0, "too_close_to_tell": 1}}, "r²SCAN against HSE06": {"on_each_atom's_sign": {"agree": 3, "disagree": 0}, "on_each_pair's_order": {"agree": 2, "disagree": 0, "too_close_to_tell": 1}, "mean_difference": -0.04, "mean_absolute_difference_as_percent_of_the_mean_size": 8.7, "mean_absolute_difference_in_changes_between_atoms_as_percent_of_their_mean_size": 17.2}, "PBEsol against HSE06": {"on_each_atom's_sign": {"agree": 3, "disagree": 0}, "on_each_pair's_order": {"agree": 2, "disagree": 0, "too_close_to_tell": 1}, "mean_difference": 0.0233, "mean_absolute_difference_as_percent_of_the_mean_size": 5.1, "mean_absolute_difference_in_changes_between_atoms_as_percent_of_their_mean_size": 13.8}}, "median minutes for one hole on 32 CPUs, with each functional starting from the last one's orbitals": {"PBEsol": 2.2, "r²SCAN": 3.0, "HSE06": 13.0}, "run_times": ["single points of the ground state in VASP, in PBEsol, then r²SCAN, then HSE06, 2 runs (246 to 247 atoms): 1,082 to 1,218 s each on 32 vCPUs (AMD EPYC, Intel Xeon).", "single points with a core hole in VASP, in PBEsol, then r²SCAN, then HSE06, 13 runs (246 to 247 atoms): 810 to 1,412 s each on 32 vCPUs (AMD EPYC, Intel Xeon)."]}